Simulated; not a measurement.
{"formula": "Pd2Zn3Al", "space_group": "C2/c", "property": "orbital make-up of the electronic states", "method": {"name": "r²SCAN, with Löwdin's projections of the states", "program": "our DFT code", "known_error": "In our tests on 61 crystals, our DFT code and VASP agreed within 0.05 eV on a centre and 1 point on a share nine times in ten, but another choice of orbitals often changes a share by 10 to 60% of itself, and typically moves a centre by 0.1 eV, or by 0.3 for an early metal's d and 0.7 for a metal's p."}, "notes": ["Our DFT code projects the states on free atoms' orbitals, made orthogonal by Löwdin's method, and our own script averages over energy, so counts and shares are approximate.", "A shell's centre is the mean energy of the middle 80% of its filled states, over all its element's atoms, and its marks are the means around their 10% and 90% points. Its count includes its share of the bonds, so a formally empty shell has one too.", "In our tests against measurement (in arXiv:1505.05245 and arXiv:2007.11150), r²SCAN put the d states of Zn and Cd 1.6 to 3.2 eV too high.", "Energies are from the Fermi level, and states are counted down to −12 eV, or −17 for Zn 3d and Al 3p. A shell may have gaps between its marks, so its centre is a mean and needn't be a level. Weight in a distant band can pull a mark far out, and the centre too.", "Densities of states are of both spins, and are converged to about 5%, except beside narrow peaks and in dips. Those at the Fermi level are averaged over about 0.1 eV, so beside a steep edge they take in its tail."], "caution": "Some of these results are doubtful; see the notes after them.", "structure": {"cell": {"a": 5.27, "b": 8.086, "c": 8.278, "beta": 107.46}, "sites": [["Pd", "8f", 0.1738, 0.1248, 0.1004], ["Zn", "4e", 0, 0.3757, 0.25], ["Zn", "8f", 0.161, 0.3756, 0.5724], ["Al", "4e", 0, 0.8746, 0.25]], "relaxed_in": "r²SCAN", "starting_structure": "a calculated one from the Alexandria database"}, "values": {"filled_shells": {"Pd 4d": {"electrons_per_atom": 9.5, "centre_eV": -3.56, "lower_mark_eV": -5.6, "upper_mark_eV": -2.1}, "Zn 3d": {"electrons_per_atom": 10.0, "centre_eV": -7.75, "lower_mark_eV": -8.3, "upper_mark_eV": -7.1}, "Al 3p": {"electrons_per_atom": 2.8, "centre_eV": -3.97, "lower_mark_eV": -8.0, "upper_mark_eV": -0.7}}, "states_at_the_fermi_level_per_eV_per_atom": 0.23, "mean_states_per_eV_per_atom_in_ranges_from_the_fermi_level": {"−1.5 to 0 eV": 0.3, "−0.3 to 0 eV": 0.26, "0 to 0.3 eV": 0.21, "0 to 1.5 eV": 0.21}, "shares_at_the_fermi_level_percent": {"Al 3p": 23, "Pd 4d": 20, "Zn 3d": 1, "the rest": 55}, "states_at_the_fermi_level_per_eV_per_atom_of_its_element": {"Pd 4d": 0.14, "Zn 3d": 0.006, "Al 3p": 0.32}}, "ground_state": {"method": "r²SCAN", "program": "our DFT code", "energy_above_hull_meV_per_atom": 58, "magnetic_order": "none"}, "notes_on_the_results": {"notes": ["Within 1.5 eV of the Fermi level the density of states, per eV and atom and averaged over about 0.1 eV, is highest (0.35) at −0.70 eV. Within 1.5 eV of the Fermi level it is lowest (0.18) at +0.85 eV.", "The rest of the states lies in shells that aren't named, such as most elements' outer s, or in no orbital, as between the atoms. At the Fermi level it is so large that the named shells are a poor description. Most metals' empty p shells aren't projected on, so their neighbours' counts and shares take in part of that weight."]}, "run_times": {"this_property": ["Our DFT code, r²SCAN single point with density of states (12 atoms, 320 k-points, 2,025-point k-mesh for the density of states): 43 s on 16 vCPUs (AMD EPYC)."]}}